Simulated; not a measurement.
{"formula": "RhPd2In3", "space_group": "P4/mmm", "property": "plasma frequency and Fermi velocity", "method": {"name": "r²SCAN", "program": "The DFT code and BoltzTraP2 26.3.1", "known_error": "In our tests on 28 metals, its plasma frequencies missed the measured ones by 13% in the median and were mostly too high, most of all in the magnets Fe and FeSn, at 1.7 and 2.6 times the measured."}, "notes": ["BoltzTraP2 interpolated the bands from 462 irreducible k-points. The sums over the Fermi surface are at 300 K, without spin–orbit coupling. The plasma frequency is Drude's, unscreened. All electrons are taken to have one mean free path λ, which isn't calculated. Correlations that make electrons heavier are left out.", "These are the figures of the magnetic order that is given, and can change much with that order."], "caution": "The crystal's structure or ground state is in some doubt; see the notes after the results.", "values": {"plasma_frequency_eV": 6.06, "rms_fermi_velocity_1e5_m_per_s": 7.85, "resistivity_times_mean_free_path_1e-16_ohm_m2": 11.6, "lowest_plasma_frequency_eV": 5.88, "highest_plasma_frequency_eV": 6.14, "resistivity_times_mean_free_path_along_best_axis_1e-16_ohm_m2": 10.9, "resistivity_times_mean_free_path_along_worst_axis_1e-16_ohm_m2": 13.4, "spin_polarisation_of_current_percent": 7}, "structure": {"cell": {"a": 3.201, "c": 10.024}, "sites": [["Rh", "1a", 0, 0, 0], ["Pd", "2g", 0, 0, 0.3291], ["In", "1d", 0.5, 0.5, 0.5], ["In", "2h", 0.5, 0.5, 0.162]], "relaxed_in": "r²SCAN", "starting_structure": "a calculated one from the Alexandria database"}, "ground_state": {"method": "r²SCAN", "program": "dft", "energy_above_hull_meV_per_atom": 14, "magnetic_order": "ferromagnetic", "kind_of_order_is_decided_in_this_method": false}, "notes_on_the_results": {"notes": ["The plasma frequency is 6.14 eV in the ab plane and 5.88 along c, with a root mean square of 6.06.", "The resistivity times λ is 10.9 × 10⁻¹⁶ Ω m² in the ab plane and 13.4 along c, with a harmonic mean of 11.6.", "The mean plasma frequency is 4.43 eV for the majority spin and 4.13 eV for the minority spin, which add in squares. In these sums the two spins have 0.22 and 0.17 states per eV and atom, with root-mean-square velocities of 7.61 and 8.15 × 10⁵ m/s. With one relaxation time, the current's spin polarisation is 7%, in favour of the majority spin.", "The remaining notes are on the crystal's structure and ground state.", "The magnetic order is undecided, since the lowest states are too close to rank with confidence. DFT often gives a metal weak moments that the real one lacks, so this one's may not be real."]}, "run_times": {"this_property": ["r²SCAN single point with band energies, 5 runs (6 atoms, 968 k-points, spin-polarised): from 9 s (bands at 198 k-points) to 15 s (bands at 320 k-points) on 16 vCPUs (AMD EPYC), summing to 65 s.", "BoltzTraP2, band interpolation and Boltzmann transport, 3 runs (6 atoms): from 14 s (9 bands, 84 irreducible k-points) to 24 s (10 bands, 462 irreducible k-points) on 4 vCPUs (AMD EPYC), summing to 55 s.", "Together these used 21 vCPU-minutes."]}}